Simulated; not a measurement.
{"title": "A matched pair for the selective deposition of Ru: Ru(tmm)(CO)₃, with butanal as the inhibitor, on Co(0001) and on SiO₂", "precursor": "Ru(tmm)(CO)₃ [tricarbonyl(trimethylenemethane)ruthenium]", "inhibitor": "butanal", "co-reactant": "H₂ [hydrogen]", "series": ["Selective deposition: Ru(tmm)(CO)₃ [tricarbonyl(trimethylenemethane)ruthenium], after butanal, on two surfaces. The first is each member in turn, and the second is amorphous SiO₂ with 4.1 OH per nm²", "Selective deposition: Ru(tmm)(CO)₃ [tricarbonyl(trimethylenemethane)ruthenium], after each inhibitor, on two surfaces. The first is bare Co(0001), and the second is amorphous SiO₂ with 4.1 OH per nm²"], "method": "Plane-wave PAW DFT, on periodic slabs. Learned potentials quenched any glass and proposed the poses and paths, and r²SCAN+rVV10 refined the lowest, so it gives the structures, bond lengths and charges. The other functionals' energies are single points on those structures, with hybrids only where the slab has a gap. A lower pose or path may exist, and only a few sorts of first reaction were searched. On a layer those were up to three sorts at what is left of the surface, and one attack on the inhibitor.", "known_errors": "Such calculations failed our test of whether they predict a measured selectivity. A kinetic rule, which we fixed beforehand, turned their energies into a call of growth on one surface, on the other, or with no selectivity. It was right for 22 of 50 published cases (44%), where always saying “no selectivity” is right for 25. Of the 25 selective cases it got 6 and had 3 backwards, and it called 9 of the other 25 selective. Where all the functionals agreed it was right for 19 of 38. On 24 further cases it got 11, as does that same guess. This tests the slabs, the energies and that rule together, and says nothing of any one energy's accuracy. The simpler comparisons of rates that are given here weren't tested themselves, and neither they nor the methods' agreement should be read as a forecast of whether or where a film grows. Each surface is one small, ideal patch, which is taken to stay as it is. A rate is that of the most reactive site that was found, however scarce, so a face with few such sites can seem as reactive as one with many. Steps, grain boundaries, dirt, later reactions, the precursor's decomposition in the gas and the growth of nuclei are left out, so a ratio of first steps' rates isn't a film's selectivity. This method's transition states missed our check against measurements: r²SCAN+rVV10 put 18 of 19, mostly of small molecules on silicon and metals, lower against the gas than experiments do, and was off by 0.38 eV on average (76% of their mean size, or 3.7 decades in a rate at 250 °C), and rev-vdW-DF2 by 0.30 eV (59%). A second check judged r²SCAN+rVV10's mean errors by pass marks that we fixed beforehand. Its measurements are mostly of small molecules, and its desorptions mostly of weakly bound ones, near 200 K. The 55 free-energy barriers to desorption from metals were 22% off, mostly too high, which passes, but is no better than guessing one value for all (rev-vdW-DF2 was 30% off, mostly too low, and misses). Without Au and Ag r²SCAN+rVV10's error is 32%, which would miss. The 31 on bare oxides and graphite were 18% off, which passes (rev-vdW-DF2 was 29% off, and misses). The 20 prefactors of desorption were 1.5 decades off, mostly too high, which only just passes, but is no better than guessing one value for all. The 16 free-energy barriers to a first reaction on metals were 26% off, mostly too low, which misses (rev-vdW-DF2 was 26% off, mostly too low, and misses). The 14 free-energy barriers to a layer's decomposition on metals were 51% off, mostly too high, which misses, and is no better than guessing one value for all (rev-vdW-DF2 was 50% off, and misses). The worst was four times too high, in a perfect layer that left its fragments no free site, and 3 more layers gave no value. The 10 chances that a precursor reacts at a collision were 4.2 decades off, too high in 8, which misses, and is no better than guessing one value for all (rev-vdW-DF2 was 4.0 decades off, too high in 8, and misses). About half of those references are our estimates from the dose that saturates a face, whereas the calculation is for its best site. The 12 chances that H₂ or CH₄ reacts at a collision with a metal were 1.6 decades off, too high in 12, which passes (rev-vdW-DF2 was 1.0 decades off, too high in 10, and passes). The 43 full layers' densities were 27% off, which misses. On metals the outcome was right for 42 of 43 molecules that react on heating, and 18 of 27 that leave whole, which misses. Another 5 of its slowest cases hadn't ended. No rate was checked for a precursor of Mo, Ru or Hf, on a native oxide, or for any precursor on a layer. The SiO₂ slab isn't in its lowest form. The values here count from the slab as it was prepared, unless they say otherwise.", "definitions": "Energies are electronic ones, in eV, with no zero-point term. A binding energy, a top and a reaction energy count from the surface and the molecule apart, and are negative where they lie lower. A reaction's top is its highest saddle, or what stands in for one, and its products may lie higher still. Its barrier is that top above the whole molecule's bound state, as it's given. No barrier was searched between that state and the gas or a path's start, so the desorption barrier is taken as the binding's size. A reaction's values are those of the site where its path was followed, and its product may lie lower at another. A table of the fastest reaction's rates takes each method's own fastest at each temperature. But on a layer each reaction's way in from the gas was followed too, and gives the top where it's the harder step. A layer's loss counts from the intact layer, with any co-reactant apart. It's that of one of the better-held molecules, so a weaker one may go sooner, and the last ones later. A method that has no value for it is given r²SCAN+rVV10's in the fates. Those and the uptakes are a freshly dosed layer's, before any co-reactant. A star marks what is bound to the surface, and ·H a molecule or ligand that has taken up a hydrogen.", "rates": {"about": "Rates are by transition-state theory, from each named method's energies on r²SCAN+rVV10's structures, with a value for each temperature. The spread is the range of the methods' logarithms. rev-vdW-DF2 and optB88-vdW are close kin, so their agreement shows little. Gases are ideal, with their translation, rigid rotation, symmetry number and spin. Calculated vibrations are r²SCAN+rVV10's harmonic ones, of the whole molecule and of the surface's light atoms that it engages. A small imaginary one counts as real, and any under 50 cm⁻¹ is raised to that. Estimated vibrations come from a rule of ours, which turns a gas's rigid motions into soft vibrations and is fitted to calculated ones, so their prefactors are only typical ones. On 919 calculated states, most of them outside that fit, it misses the free energy's thermal part by 12% on average (about 13-fold in a rate at 280 °C), and by far more with bulky ligands, so it's shifted to match a like calculated state where there is one. For a bulky precursor that is bonded or reacting on an insulator's layer, that shift instead comes from fits of ours to how tightly its structure is held, made on about 4,000 calculated states. With each face left out in turn, they miss those states' thermal part by 5% on average (about threefold in a rate at 250 °C). They're less sure in the most crowded states, and at a top that is no saddle. On a conductor's layer the same fits are used, and are less sure, since they were made on insulators. They're corrected there by half of their mean miss on the clean face, for that precursor or else for others. Every site is taken to cover 0.2 nm², to match the calculated one, to ignore its neighbours and to trap each molecule that strikes it while it's empty. Desorption follows from that by detailed balance. “At once” marks a constant over kT/h, about 10¹³ s⁻¹, where this theory fails and no spread is given. A reaction's rate is how fast an unreacted site is converted for good, if that were its only reaction. A product can fall back until its by-product leaves, or until a further step uses it up, which is assumed to take a second. Only the time that a site spends unreacted is counted, so a rate can exceed that step's. A layer's group that leaves as a molecule counts as lost only once it's in the gas. An H atom that splits off an arriving molecule on a metal is assumed not to return. The rate includes the wait for a molecule, so it can't exceed the collisions, and methods that all reach that limit may still differ on the barrier. Tunnelling, other conformers and a weakly bound molecule's free gliding are left out, so the spread isn't the whole error. These are single steps on an ideal face, and not rates of growth.", "celsius": [150, 250, 350], "pressures_Pa": {"precursor": 10, "inhibitor": 100, "co-reactant": 100}}, "surfaces": {"Co(0001)": {"is": "bare Co(0001)", "work_function_eV": {"r²SCAN+rVV10": 5.11}}, "SiO₂": {"is": "amorphous SiO₂ with 4.1 OH per nm²", "note": "This is one patch of 1.5 nm² of one glass, whose sites differ from each other and from other patches'. It has strained small rings, and hollows about 5 Å deep.", "its_form_here": "These are the values of another form of the surface, 0.02 eV below the prepared one in r²SCAN+rVV10, to which it relaxed once a molecule was taken off.", "slab's_band_edges_from_the_vacuum_eV": {"r²SCAN+rVV10": {"highest_filled": -7.92, "lowest_empty": -1.73}, "HSE06-D3(BJ)": {"highest_filled": -8.86, "lowest_empty": -1.55}}}}, "precursor_on_the_clean_surfaces": {"Co(0001)": {"cell": "0.84 nm², 64 atoms before the gas, 3×3 k-points and 540 eV", "doubts": ["Some of these results are doubtful; see the notes after them."], "whole_molecule": {"held_by": "7 bonds between its C and the face's Co and 4 bonds between its Ru and the face's Co", "shortest_distances_Å": {"its C to the face's Co": 1.92, "its Ru to the face's Co": 2.51}, "its_most_stretched_bond": "Ru–C, by 59%", "bader_charge_of_the_bound_molecule_e": -1.23, "binding_energy_eV": {"r²SCAN+rVV10": -3.01, "rev-vdW-DF2": -2.68, "optB88-vdW": -2.54, "spread": "0.47 eV (16%)"}, "vibrations": "calculated", "desorption": {"log10_prefactor_per_second_at_250_C": 18.6, "log10_rate_constant_per_second": {"r²SCAN+rVV10": [-17.8, -10.9, -6.1], "rev-vdW-DF2": [-13.8, -7.6, -3.4], "optB88-vdW": [-12.2, -6.3, -2.3], "spread": [5.6, 4.6, 3.8]}}}, "fastest_reaction_by_r²SCAN+rVV10_at_250_C": {"equation": "Ru(tmm)(CO)₃ → C₇H₅O₃Ru* + H*, by C–H scission", "doubts": ["Some of these results are doubtful; see the notes after them."], "sort": "scission of one of its C–H bonds", "lengths_at_its_top_Å": {"C–H, parting": 1.73}, "bader_charge_of_the_gas's_atoms_at_its_end_e": -1.85, "reaction_energy_eV": {"r²SCAN+rVV10": -2.9, "rev-vdW-DF2": -2.62, "optB88-vdW": -2.41, "spread": "0.49 eV (17%)"}, "vibrations": "calculated and estimated", "log10_prefactor_per_second_at_250_C": 13.3, "notes_on_the_results": {"doubts": ["By r²SCAN+rVV10 at 250 °C its H could return within a second, so its rate holds only if that H is carried off."]}}, "other_reactions": [{"equation": "Ru(tmm)(CO)₃ → Ru(tmm)(CO)₂* + CO*", "r²SCAN+rVV10": {"reaction_energy_eV": -3.2}, "notes_on_the_results": {"doubts": ["At 250 °C its product mostly falls back."]}}], "notes_on_the_results": {"doubts": ["The bound molecule has a bond far longer than in the gas (Ru–C, by 59%), so it's only loosely called whole. Its binding, and the barriers that count from it, are those of a molecule that has already opened or partly come apart."]}}, "SiO₂": {"cell": "1.45 nm², 101 atoms before the gas, 1×1 k-points and 540 eV", "whole_molecule": {"held_by": "1 hydrogen bond between its O and the face's H", "shortest_distances_Å": {"its O to the face's H": 2.04}, "bader_charge_of_the_bound_molecule_e": 0.04, "binding_energy_eV": {"r²SCAN+rVV10": -0.86, "rev-vdW-DF2": -0.73, "optB88-vdW": -1.06, "HSE06-D3(BJ)": -0.93, "ωB97M-V": -0.89, "spread": "0.33 eV (38%)"}, "vibrations": "calculated", "desorption": {"log10_prefactor_per_second_at_250_C": 17.6, "log10_rate_constant_per_second": {"r²SCAN+rVV10": [8.8, 10.5, 11.6], "rev-vdW-DF2": [10.3, 11.7, 12.7], "optB88-vdW": [6.3, 8.5, 9.9], "HSE06-D3(BJ)": [7.9, 9.8, 11.0], "ωB97M-V": [8.4, 10.2, 11.4], "spread": [4.0, 3.2, 2.8]}}}, "fastest_reaction_by_r²SCAN+rVV10_at_250_C": {"equation": "O–H* + Ru(tmm)(CO)₃ → O–Ru(CO)₃(tmm·H)*", "doubts": ["Some of these results are doubtful; see the notes after them."], "sort": "addition of the face's O–H to its tmm ligand and its Ru", "lengths_at_its_top_Å": {"O–H, parting": 1.51, "H–C, forming": 1.3, "Ru–O, forming": 3.41}, "bader_charge_of_the_gas's_atoms_at_its_end_e": 0.73, "reaction_energy_eV": {"r²SCAN+rVV10": -1.23, "rev-vdW-DF2": -1.05, "optB88-vdW": -1.39, "HSE06-D3(BJ)": -1.19, "ωB97M-V": -1.33, "spread": "0.34 eV (28%)"}, "vibrations": "calculated", "log10_prefactor_per_second_at_250_C": 12.0, "notes_on_the_results": {"doubts": ["By r²SCAN+rVV10 at 250 °C its product mostly falls back, so its rate rests on the assumed further step, and would be higher if that is quicker.", "Its reaction energy is that of a lower form of the product, to which no way was calculated."]}}, "other_reactions": [{"equation": "Ru(tmm)(CO)₃ → Ru(tmm)(CO)₂* + CO", "doubts": ["Some of these results are doubtful; see the notes after them."], "r²SCAN+rVV10": {"reaction_energy_with_the_by_product_in_the_gas_eV": 0.93}, "notes_on_the_results": {"doubts": ["Its saddle is very loose, or another motion's."]}}]}}, "inhibitor_on_the_clean_surfaces": {"Co(0001)": {"cell": "0.84 nm², 64 atoms before the gas, 3×3 k-points and 540 eV", "whole_molecule": {"held_by": "1 bond between its C and the face's Co and 3 bonds between its O and the face's Co", "shortest_distances_Å": {"its C to the face's Co": 1.99, "its O to the face's Co": 2.01}, "its_most_stretched_bond": "C–O, by 14%", "bader_charge_of_the_bound_molecule_e": -0.57, "binding_energy_eV": {"r²SCAN+rVV10": -1.34, "rev-vdW-DF2": -1.03, "optB88-vdW": -1.06, "spread": "0.31 eV (23%)"}, "vibrations": "calculated", "desorption": {"log10_prefactor_per_second_at_250_C": 18.0, "log10_rate_constant_per_second": {"r²SCAN+rVV10": [3.0, 5.9, 7.8], "rev-vdW-DF2": [6.7, 8.9, 10.4], "optB88-vdW": [6.4, 8.6, 10.1], "spread": [3.7, 3.0, 2.6]}}}, "fastest_reaction_by_r²SCAN+rVV10_at_250_C": {"equation": "butanal → C₄H₇O* + H*, by C–H scission", "doubts": ["Some of these results are doubtful; see the notes after them."], "sort": "scission of one of its C–H bonds", "lengths_at_its_top_Å": {"C–H, parting": 1.49}, "bader_charge_of_the_gas's_atoms_at_its_end_e": -0.95, "vibrations": "calculated", "log10_prefactor_per_second_at_250_C": 13.0, "notes_on_the_results": {"doubts": ["By r²SCAN+rVV10 at 250 °C its H could return within a second, so its rate holds only if that H is carried off."]}}}, "SiO₂": {"cell": "1.45 nm², 101 atoms before the gas, 1×1 k-points and 540 eV", "whole_molecule": {"held_by": "2 hydrogen bonds between its O and the face's H", "shortest_distances_Å": {"its O to the face's H": 1.8}, "bader_charge_of_the_bound_molecule_e": 0.05, "binding_energy_eV": {"r²SCAN+rVV10": -1.19, "rev-vdW-DF2": -1.14, "optB88-vdW": -1.36, "HSE06-D3(BJ)": -1.23, "ωB97M-V": -1.19, "spread": "0.22 eV (18%)"}, "vibrations": "calculated", "desorption": {"log10_prefactor_per_second_at_250_C": 18.0, "log10_rate_constant_per_second": {"r²SCAN+rVV10": [5.1, 7.6, 9.2], "rev-vdW-DF2": [5.7, 8.1, 9.6], "optB88-vdW": [3.0, 5.9, 7.8], "HSE06-D3(BJ)": [4.6, 7.2, 8.9], "ωB97M-V": [5.1, 7.6, 9.2], "spread": [2.7, 2.2, 1.8]}}}, "fastest_reaction_by_r²SCAN+rVV10_at_250_C": {"equation": "O–H* + butanal → O–(butanal·H)*", "doubts": ["Some of these results are doubtful; see the notes after them."], "sort": "addition of the face's O–H across its C=O bond", "lengths_at_its_top_Å": {"O–H, parting": 1.63, "H–O, forming": 1.02, "C–O, forming": 2.07}, "bader_charge_of_the_gas's_atoms_at_its_end_e": -0.03, "vibrations": "calculated", "log10_prefactor_per_second_at_250_C": 12.4, "notes_on_the_results": {"doubts": ["By r²SCAN+rVV10 at 250 °C its product mostly falls back, so its rate rests on the assumed further step, and would be higher if that is quicker."]}}, "other_reactions": [{"equation": "butanal → C₄H₈O*, with new covalent bonds"}]}}, "inhibitor_layers": {"Co(0001)": {"form": "a layer of C₄H₇O from butanal, held by C–Co and O–Co bonds (butanal → C₄H₇O* + ½ H₂)", "molecules_in_the_cell": 9, "molecules_per_nm2": 6.1, "height_Å": 6.1, "bonds_to_the_face": {"C–Co": {"for_each_molecule": 1.8, "mean_Å": 2.03}, "O–Co": {"for_each_molecule": 1.7, "mean_Å": 2.11}}, "share_of_the_face_hidden_from_above": 1.0, "widest_opening_from_above_Å": 0.0, "widest_opening_with_one_missing_Å": 2.5, "energy_of_adding_the_first_eV": {"r²SCAN+rVV10": -1.0, "rev-vdW-DF2": -0.88, "optB88-vdW": -0.9, "spread": "0.12 eV (12%)"}, "loss_by_heat": {"equation": "C₄H₇O* → C₃H₇* + CO*", "doubts": ["Some of these results are doubtful; see the notes after them."], "reaction_energy_eV": {"r²SCAN+rVV10": 0.63, "rev-vdW-DF2": 0.26, "optB88-vdW": 0.33, "spread": "0.37 eV (59%)"}, "vibrations": "calculated and estimated", "log10_rate_of_crossing_its_top_per_molecule_per_second": {"r²SCAN+rVV10": [0.0, 2.5, 4.3], "rev-vdW-DF2": [4.1, 5.9, 7.1], "optB88-vdW": [3.5, 5.4, 6.6], "spread": [4.1, 3.4, 2.8]}, "notes_on_the_results": {"doubts": ["By r²SCAN+rVV10 at 250 °C its product mostly falls back, so its rate of crossing is an upper limit on its decomposing by this path.", "In C₄H₇O* → C₃H₇* + CO* nothing was followed to the gas. Its products lie where the path ended, which may be far above their lowest places. So the molecule may decompose nearly as fast as it crosses that top."]}}, "loss_by_H₂": {"equation": "C₄H₇O* + H₂ → butanal + H*", "doubts": ["Some of these results are doubtful; see the notes after them."], "reaction_energy_with_the_by_product_in_the_gas_eV": {"r²SCAN+rVV10": 0.49, "rev-vdW-DF2": 0.03, "optB88-vdW": 0.24, "spread": "0.46 eV (94%)"}, "the_same_with_the_product_settled_to_a_lower_form_which_the_rates_do_not_use_eV": {"r²SCAN+rVV10": 0.29, "rev-vdW-DF2": -0.01, "optB88-vdW": 0.2, "spread": "0.30 eV (103%)"}, "vibrations": "calculated", "log10_rate_per_molecule_per_second": {"r²SCAN+rVV10": [-2.4, -1.3, -0.6], "rev-vdW-DF2": [2.1, 2.4, 2.5], "optB88-vdW": [0.8, 1.3, 1.6], "spread": [4.5, 3.7, 3.1]}, "notes_on_the_results": {"doubts": ["Bonds changed as its surface was relaxed, so that may differ from its description.", "Its saddle is that of one stage of the reaction, and wasn't joined to the reactants and the product, so a higher one may lie on the way.", "This is of H₂'s binding. No bound state of the whole molecule was found.", "The layer is crowded, in that its weakest molecule gains 0.4 eV less than a lone one in r²SCAN+rVV10. Any one molecule's loss can relieve that, so a fast loss may only thin the layer."]}}}, "SiO₂": {"no_layer": "No layer was built, since by r²SCAN+rVV10 the whole molecule leaves within a second even at 100 °C, and no reaction that was found would leave a lasting product within an hour at 1 kPa and up to 400 °C."}}, "precursor_on_a_full_layer": {"Co(0001)": {"note": "These take the layer as given, though r²SCAN+rVV10 doesn't show it to stay at 150 or 250 or 350 °C.", "cell": "1.47 nm², with 220 atoms in the slab and its layer, 2×2 k-points and a cutoff of 540 eV", "whole_molecule": {"held_by": "no bond or hydrogen bond, going by distances", "shortest_distances_Å": {"its O to an inhibitor's H": 2.54}, "height_of_its_Ru_above_the_undisturbed_layer's_highest_heavy_atom_Å": 3.7, "bader_charge_of_the_bound_molecule_e": -0.02, "binding_energy_eV": {"r²SCAN+rVV10": -0.37, "rev-vdW-DF2": -0.32, "optB88-vdW": -0.5, "spread": "0.18 eV (49%)"}, "vibrations": "estimated", "desorption": {"log10_rate_constant_per_second": {"r²SCAN+rVV10": ["at once", "at once", "at once"], "rev-vdW-DF2": ["at once", "at once", "at once"], "optB88-vdW": [12.9, "at once", "at once"]}}}}}, "precursor_on_a_layer_with_one_molecule_missing": {"Co(0001)": {"note": "These take the layer as given, though r²SCAN+rVV10 doesn't show it to stay at 150 or 250 or 350 °C.", "cell": "1.47 nm², with 208 atoms in the slab and its layer, 2×2 k-points and a cutoff of 540 eV", "whole_molecule": {"held_by": "no bond or hydrogen bond, going by distances", "shortest_distances_Å": {"its C to an inhibitor's H": 2.54}, "height_of_its_Ru_above_the_undisturbed_layer's_highest_heavy_atom_Å": 2.6, "bader_charge_of_the_bound_molecule_e": 0.0, "binding_energy_eV": {"r²SCAN+rVV10": -0.54, "rev-vdW-DF2": -0.46, "optB88-vdW": -0.7, "spread": "0.24 eV (44%)"}, "vibrations": "estimated", "desorption": {"log10_rate_constant_per_second": {"r²SCAN+rVV10": [12.4, "at once", "at once"], "rev-vdW-DF2": ["at once", "at once", "at once"], "optB88-vdW": [10.5, 11.9, 12.8]}}}, "fastest_reaction_by_r²SCAN+rVV10_at_250_C": {"equation": "Ru(tmm)(CO)₃ → C₇H₅O₃Ru* + H*, by C–H scission", "doubts": ["Some of these results are doubtful; see the notes after them."], "sort": "scission of one of its C–H bonds", "lengths_at_its_top_Å": {"C–H, parting": 1.78}, "vibrations": "estimated", "log10_prefactor_per_second_at_250_C": 11.6, "notes_on_the_results": {"doubts": ["By r²SCAN+rVV10 at 250 °C its H could return within a second, so its rate holds only if that H is carried off.", "Its saddle wasn't followed down to the reactants and the products.", "The search met a form of the layer that lies 0.16 eV below the one that it was given, and its energies count from that.", "The search moved inhibitors by up to 2.2 Å across the face, and the energies include that. No barrier to those moves was calculated, so the layer may block more than this shows."]}}, "notes_on_the_results": {"doubts": ["The search met a form of the layer that lies 0.16 eV below the one that it was given, and its energies count from that.", "The search took the layer to a still lower form. Relaxed alone in r²SCAN+rVV10, it lies 0.09 eV lower for the bound precursor, and that energy counts from it. No barrier to the layer's change was calculated."]}}}, "comparison": {"about": "These are calculated steps on ideal slabs, and no forecast of whether or where a film grows, even where the methods agree. A rule that we built on such steps called 22 of 50 published cases of selective deposition rightly (44%), where always saying “no selectivity” gets 25. What follows comes from the same states as the rates above. The precursor's uptake is how often an empty site gains it for at least a second. Where the bound molecule stays that long, every collision is assumed to count, less any that a calculated saddle before that state turns back. Otherwise it's the collisions times the chance of its likeliest reaction that leaves its central atom there. It has a range where a product can fall back or carry that atom off, or where the whole molecule, if it ignored its neighbours, would fill most sites but leaves within a second, as the further step that uses that state up takes a second or no time. Where r²SCAN+rVV10 has a by-product leave within that second, its calculated exit is the further step, and gives no range. By our own criterion the inhibitor stays where a lone molecule takes the layer's form within 100 s at 100 Pa, and then can't return to the gas within a second. A form that loses an H to a metal, or an acidic one to a bare metallic nitride's N or a metal's adsorbed O (whose hop to the metal is assumed), stays instead unless it's over 0.2 eV uphill in free energy, with that H adsorbed or gone as H₂ at 0.1 Pa, and always where we lack the H's energy. The layer is then taken to be complete, unless heat removes one of its molecules, or takes one over the top of a scission on a metal (other than a β hydrogen's), within a second, which may only thin it, and the precursor then has no rate. Nor has it where a form that wouldn't last crosses such a top, or loses one of two fragments other than H, sooner than it returns to the gas. Otherwise, where no form stays the surface is taken to be clean, though a few molecules may still break there, and where only another form does, whose layer wasn't calculated, the precursor has no rate. A layer is full by our own cut-off on what a further molecule gains, and a missing molecule's site is as it was before the inhibitor came. Further bonds, cross-links and reactions of a molecule's leftover ligands are left out, and only a few sorts of loss were searched. A form that has given off a by-product is assumed not to return, though on a hydroxylated oxide it might, by taking a neighbouring OH's proton.", "the_inhibitor's_fate": {"Co(0001)": {"r²SCAN+rVV10": ["thins or decomposes", "thins or decomposes", "thins or decomposes"], "rev-vdW-DF2": ["thins or decomposes", "thins or decomposes", "thins or decomposes"], "optB88-vdW": ["thins or decomposes", "thins or decomposes", "thins or decomposes"]}, "SiO₂": {"r²SCAN+rVV10": ["reacts too slowly to stay", "reacts too slowly to stay", "reacts too slowly to stay"], "rev-vdW-DF2": ["reacts too slowly to stay", "reacts too slowly to stay", "reacts too slowly to stay"], "optB88-vdW": ["reacts too slowly to stay", "reacts too slowly to stay", "reacts too slowly to stay"], "HSE06-D3(BJ)": ["reacts too slowly to stay", "reacts too slowly to stay", "reacts too slowly to stay"], "ωB97M-V": ["reacts too slowly to stay", "reacts too slowly to stay", "reacts too slowly to stay"]}}, "log10_of_the_precursor's_uptake_on_Co(0001)_over_that_on_SiO₂": {"without the inhibitor": {"r²SCAN+rVV10": [7.6, 8.0, "7.0 to 9.6"], "rev-vdW-DF2": [8.5, "7.9 to 9.6", "7.5 to 11.0"], "optB88-vdW": [4.5, "4.7 to 6.4", "4.8 to 8.3"], "spread": [4.0, 3.3, 2.7]}}, "at_250_C": {"the inhibitor": "By r²SCAN+rVV10, on Co(0001) the inhibitor thins or decomposes, and on SiO₂ it reacts too slowly to stay. On Co(0001) the layer's form lasts only if the H that it loses is carried off. On Co(0001) heat breaks up a better-held molecule of the layer in very roughly 10^-3 s (C₄H₇O* → C₃H₇* + CO*, +0.6 eV), though its fragments may rejoin. What that leaves can differ from the calculated gap. On Co(0001) H₂ removes a better-held molecule of the layer in very roughly 10^1 s (C₄H₇O* + H₂ → butanal + H*, +0.5 eV), which may only thin it, as it's crowded. What that leaves can differ from the calculated gap.", "without the inhibitor": "By r²SCAN+rVV10, on Co(0001) the precursor binds by 3.0 eV and stays, and is assumed to be taken up at every collision, which is an upper limit, as any barrier on its way in is left out. On Co(0001) its bound state already has a bond far longer than in the gas, and so is partly reacted. On SiO₂ the precursor is taken up by reacting (O–H* + Ru(tmm)(CO)₃ → O–Ru(CO)₃(tmm·H)*), at about 10^-4 s⁻¹. Its calculated uptake is at least tenfold faster on Co(0001) by all 3 methods."}}}